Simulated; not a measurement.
{"formula": "LaCo2Si", "space_group": "P6_3/mmc", "property": "plasma frequency and Fermi velocity", "method": {"name": "r²SCAN", "program": "The DFT code and BoltzTraP2 26.3.1", "known_error": "In our tests on 28 metals, its plasma frequencies missed the measured ones by 13% in the median and were mostly too high, most of all in the magnets Fe and FeSn, at 1.7 and 2.6 times the measured."}, "notes": ["BoltzTraP2 interpolated the bands from 714 irreducible k-points. The sums over the Fermi surface are at 300 K, without spin–orbit coupling. The plasma frequency is Drude's, unscreened. All electrons are taken to have one mean free path λ, which isn't calculated. Correlations that make electrons heavier are left out.", "These are the figures of the magnetic order that is given, and can change much with that order.", "The remaining notes are on the crystal's structure and ground state.", "r²SCAN puts the magnetic metals Cr, Fe and Co too low in energy beside many of their compounds, so one that has been made can seem unstable, most of all where that element is among its competing phases.", "r²SCAN can give a metal moments that are too large, or that the real one lacks, and can choose the wrong order."], "values": {"plasma_frequency_eV": 4.08, "rms_fermi_velocity_1e5_m_per_s": 3.88, "resistivity_times_mean_free_path_1e-16_ohm_m2": 13.6, "lowest_plasma_frequency_eV": 3.64, "highest_plasma_frequency_eV": 4.29, "resistivity_times_mean_free_path_along_best_axis_1e-16_ohm_m2": 12.7, "resistivity_times_mean_free_path_along_worst_axis_1e-16_ohm_m2": 14.1, "spin_polarisation_of_current_percent": 22}, "structure": {"cell": {"a": 4.072, "c": 10.32}, "sites": [["La", "2c", "1/3", "2/3", 0.25], ["Co", "4f", "1/3", "2/3", 0.5208], ["Si", "2a", 0, 0, 0]], "relaxed_in": "r²SCAN", "starting_structure": "a calculated one from the Alexandria database"}, "ground_state": {"method": "r²SCAN", "program": "dft", "energy_above_hull_meV_per_atom": 102, "magnetic_order": "ferromagnetic"}, "notes_on_the_results": {"notes": ["The plasma frequency is 4.29 eV in the ab plane and 3.64 along c, with a root mean square of 4.08.", "The resistivity times λ is 14.1 × 10⁻¹⁶ Ω m² in the ab plane and 12.7 along c, with a harmonic mean of 13.6.", "The mean plasma frequency is 3.19 eV for the majority spin and 2.55 eV for the minority spin, which add in squares. In these sums the two spins have 0.21 and 0.58 states per eV and atom, with root-mean-square velocities of 5.93 and 2.82 × 10⁵ m/s. With one relaxation time, the current's spin polarisation is 22%, in favour of the majority spin."]}, "run_times": {"this_property": ["r²SCAN single point with band energies, 8 runs (8 atoms, 720 k-points, spin-polarised): from 7 s (bands at 57 k-points) to 34 s (bands at 280 k-points) on 16 vCPUs, summing to 2.2 min.", "BoltzTraP2, band interpolation and Boltzmann transport, 4 runs (8 atoms): from 13 s (13 bands, 57 irreducible k-points) to 21 s (14 bands, 714 irreducible k-points) on 4 vCPUs (Intel Xeon), summing to 63 s.", "Together these used 39 vCPU-minutes."]}}